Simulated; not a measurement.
{"formula": "Y6CoZn", "space_group": "I4/mmm", "property": "electric field gradients and quadrupole couplings", "method": {"name": "r²SCAN", "program": "dft", "known_error": "In our tests on 74 crystals, none a known magnet or with a U, 83 quadrupole couplings lay typically 10% from the measured ones, but small ones can be far off, and in four salts with nearly degenerate d orbitals Fe's Mössbauer splittings were mostly 1.6 to 3 times too large."}, "notes": ["The gradients are for atoms at rest. Vzz is the tensor's principal value of largest size. A coupling is the size of eQVzz/h, for the isotope's tabulated quadrupole moment Q (Stone, IAEA, INDC(NDS)-0833, 2021). A site's number counts its element's sites in the structure's order.", "The remaining notes are on the crystal's structure and ground state.", "r²SCAN puts the magnetic metals Cr, Fe and Co too low in energy beside many of their compounds, so one that has been made can seem unstable, most of all where that element is among its competing phases.", "A non-collinear magnetic order, of which none was calculated, may be lower.", "r²SCAN can give a metal moments that are too large, or that the real one lacks, and can choose the wrong order."], "caution": "Some of these results are doubtful; see the notes after them.", "values": {"sites": {"Y1": {"Vzz_1e21_V_per_m2": -2.44, "asymmetry": 0.1}, "Y2": {"Vzz_1e21_V_per_m2": -1.33, "asymmetry": 0.43}, "Co": {"Vzz_1e21_V_per_m2": 0.34, "asymmetry": 0.46, "Vzz_axis": "towards a neighbouring Y", "isotope": "59Co", "quadrupole_coupling_size_MHz": 3.46, "highest_NQR_line_MHz": 0.726}, "Zn": {"Vzz_1e21_V_per_m2": 0.93, "asymmetry": 0.69, "isotope": "67Zn", "quadrupole_coupling_size_MHz": 2.76, "highest_NQR_line_MHz": 0.768}}}, "structure": {"cell": {"a": 4.99, "c": 17.754}, "sites": [["Y", "4e", 0, 0, 0.2505], ["Y", "8g", 0, 0.5, 0.0954], ["Co", "2a", 0, 0, 0], ["Zn", "2b", 0, 0, 0.5]], "relaxed_in": "r²SCAN", "starting_structure": "a calculated one from the Alexandria database"}, "ground_state": {"method": "r²SCAN", "program": "dft", "energy_above_hull_meV_per_atom": 54, "magnetic_order": "antiferromagnetic"}, "notes_on_the_results": {"notes": ["At Co, a coarser mesh of k-points changes the gradient by 6%.", "By Löwdin's projections, Co's d orbitals hold 7.79 electrons, and dxy + dx²−y² − (dxz + dyz)/2 − dz² is −0.01, with z along the axis of Vzz. These counts move charge from anions to cations, so they compare only between sites with like neighbours, and to about 0.03 electron. A positive imbalance makes Vzz more positive, but uneven p orbitals, which aren't counted, often outweigh it.", "At Y1, Y2 and Zn, a coarser mesh of k-points may change the gradient by up to a quarter, or by 0.04 × 10²¹ V/m² where it is small.", "The gradients are those of the magnetic state, whose order, uneven filling of the orbitals or slight distortion can give a site a gradient or an asymmetry that the structure's symmetry forbids. Where it makes a site's atoms differ, the largest is given. Vzz runs from −1.33 to +1.14 at Y2. An NQR line leaves out the hyperfine field of that order, which would split it.", "The remaining notes are on the crystal's structure and ground state.", "In its magnetic order, a distortion strains the crystal by up to 0.5% and shifts atoms by up to 0.05 Å, which is averaged out in the structure that is given."]}, "run_times": {"this_property": ["r²SCAN single point with electric field gradients, 2 runs (16 atoms, spin-polarised): 2.2 min (225 k-points) and 8.8 min (540 k-points) on 16 vCPUs (Intel Xeon).", "r²SCAN single point (16 atoms, 288 k-points, spin-polarised): 1.8 min on 16 vCPUs (AMD EPYC).", "Together these used 3.4 vCPU-hours."]}}